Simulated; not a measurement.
{"formula": "Y3CoIn3Si2", "space_group": "P-62m", "property": "relaxed structure and formation energy", "method": {"name": "r²SCAN", "program": "dft", "known_error": "On magnetic metals in our tests, it missed measured formation enthalpies by 0.08 eV per atom and volumes by 2% on average. Its competing phases and elements may have used any of our builds. Put on one zero, their energies agreed within 0.13 meV per atom in nine of ten, but about one magnetic run in fifty ended in another state."}, "notes": ["A learned potential took the relaxation's first steps, and DFT finished it. No distortion of lower symmetry was looked for, except any that an order of spins or orbitals brings, so the crystal may be unstable against one.", "The hull is built from a list of measured and predicted phases of these elements, in the same method. Most of those were relaxed by a learned potential and then loosely by DFT, which in a few left the potential's cell as it was.", "In our tests the cohesive energies of 22 transition metals missed by 0.4 eV per atom on average, and a compound carries its elements' errors in proportion.", "The states at the Fermi level are averaged over about 0.1 eV.", "Our list of phases has no other structure of this formula, so none was compared.", "r²SCAN puts the magnetic metals Cr, Fe and Co too low in energy beside many of their compounds, so one that has been made can seem unstable, most of all where that element is among its competing phases. In our tests, the formation energies of CoSb, Co₂P, Zr₂Co, HfCo₂, FeGe, FeSi and Cr₃Si lay about 0.1 to 0.2 eV per atom above measured ones, but those of Pt's alloys with Cr or Fe (CrPt₃, FePt, FePt₃ and Fe₃Pt) lay about as far below."], "caution": "Some of these results are doubtful; see the notes after them.", "values": {"formation_energy_eV_per_atom": -0.601, "energy_above_hull_meV_per_atom": 106, "cohesive_energy_eV_per_atom": 4.34, "band_gap_eV": 0.0, "states_at_fermi_level_per_eV_per_atom": 0.22, "unenhanced_sommerfeld_coefficient_mJ_per_K2_per_mol_of_atoms": 0.52, "density_g_per_cm3": 6.35, "volume_Å3_per_atom": 21.1, "magnetic_order": "antiferromagnetic", "kind_of_order_is_decided_in_this_method": true, "net_moment_μB_per_formula_unit": 0.0, "dimensions_of_bonding": 3, "is_polar": false, "nearest_neighbours_Å": {"Co–In": 2.75, "In–Si": 2.78, "Y–Co": 2.9}, "neighbours": {"Y": "1 Co at 2.90 Å, 4 Si at 3.05 Å and 6 In (4 at 3.29 and 2 at 3.31 Å)", "Co": "6 In at 2.75 Å and 3 Y at 2.90 Å", "In": "2 Co at 2.75 Å, 2 Si at 2.78 Å, 2 In at 3.03 Å and 6 Y (4 at 3.29 and 2 at 3.31 Å)", "Si": "3 In at 2.78 Å and 6 Y at 3.05 Å"}, "shortest_distances_of_other_pairs_Å": {"Y–Y": 3.8}, "lowest_mixture_of_other_formulas": [{"formula": "Y3In5", "space_group": "Pnma", "share_of_atoms": 0.333, "formation_energy_eV_per_atom": -0.621, "structure_is_from": "the Materials Project"}, {"formula": "YCo2Si2", "space_group": "I4/mmm", "share_of_atoms": 0.278, "formation_energy_eV_per_atom": -0.76, "structure_is_from": "the Materials Project"}, {"formula": "YSi", "space_group": "Cmcm", "share_of_atoms": 0.222, "formation_energy_eV_per_atom": -0.9, "structure_is_from": "the Materials Project"}, {"formula": "YIn3", "space_group": "Pm-3m", "share_of_atoms": 0.167, "formation_energy_eV_per_atom": -0.528, "structure_is_from": "the Materials Project"}], "energy_above_that_mixture_meV_per_atom": 106}, "structure": {"cell": {"a": 7.199, "c": 4.23}, "sites": [["Y", "3f", 0.4023, 0, 0], ["Co", "1a", 0, 0, 0], ["In", "3g", 0.7566, 0, 0.5], ["Si", "2d", "1/3", "2/3", 0.5]], "relaxed_in": "r²SCAN", "before_relaxation": {"source": "a calculated one from the Alexandria database", "space_group": "P-62m", "cell": {"a": 7.22, "c": 4.227}, "sites": [["Y", "3f", 0.4029, 0, 0], ["Co", "1a", 0, 0, 0], ["In", "3g", 0.7574, 0, 0.5], ["Si", "2d", "1/3", "2/3", 0.5]]}}, "notes_on_the_results": {"notes": ["The formation energy is relative to hcp Y (ferromagnetic in r²SCAN, unlike the real metal; the moments lower that metal by about 40 meV per Y atom), ferromagnetic fcc Co (lower in r²SCAN than its usual form), tetragonal In and diamond Si.", "Only some starts reach its moments, and DFT often gives such a metal moments that the real one lacks, so this one's may not be real.", "Its electrons could fill whole bands, but these overlap the next by at least 1.25 eV."]}, "run_times": {"relaxation_and_ground_state": ["The learned potential PET-OMat, first guess at the structure, which DFT may not use (9 atoms): 7 s on 4 vCPUs (AMD EPYC).", "r²SCAN single point, 11 runs: from 15 s (9 atoms, 225 k-points, light settings) to 55 s (18 atoms, 5×5×5 k-mesh, spin-polarised, light settings) on 4 vCPUs (Intel Xeon), summing to 6.1 min.", "r²SCAN single point, 3 runs (18 atoms, spin-polarised): from 12 s (294 k-points) to 17 s (162 k-points, light settings) on 16 vCPUs (AMD EPYC), summing to 43 s.", "r²SCAN relaxation (9 atoms, 243 k-points, 4 steps): 32 s on 4 vCPUs (Intel Xeon).", "r²SCAN relaxation, 3 runs (spin-polarised, 5 steps): from 10 s (9 atoms, 243 k-points) to 43 s (18 atoms, 135 k-points) on 16 vCPUs, summing to 65 s.", "r²SCAN single point with band energies (18 atoms, 294 k-points, bands at 72 k-points, spin-polarised): 81 s on 16 vCPUs (Intel Xeon).", "Together these used 77 vCPU-minutes."]}}